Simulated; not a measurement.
{"series": "The ions of VX2, in the gas", "what_changes": "the ligand X", "about": "These values are gathered from the members' own records, and the series may have further members that aren't given here. A pair of members is compared in the methods that have both. The methods disagree on it if two put it in opposite orders, each by more than any stated margin, and it's otherwise too close to tell if one is within that margin. Signs are counted likewise. A percentage is null where the mean size is within the margin. Agreement between methods doesn't show that they're right.", "quantities": [{"quantity": "the vertical ionisation energy, in eV", "methods_and_checks": ["Single points in PySCF, in a triple-zeta basis with diffuse functions (quadruple zeta for CCSD(T)), on ωB97X-D3(BJ) structures, with a shared spin–orbit shift and, unless the value is vertical, zero-point energy. A member may never have been made. The check that follows covers only the members that are marked as within it. On 24 measured vertical ionisation energies of transition metals' compounds (d⁰ and d¹⁰ halides and oxides, metallocenes and two carbonyls), ωB97M-V is off by a mean of 0.22 eV (2.3%), which passes the limit of 5% that was set beforehand, as do its trends."], "members": [{"member": "VCp2 (X = Cp)", "note": "It's within the check.", "ωB97M-V": 6.73, "PBE0-D3(BJ)": 6.72, "r²SCAN-D4": 6.72, "B2GP-PLYP-D3(BJ)": 6.57}, {"member": "VH2 (X = H)", "note": "In ωB97M-V, VH2⁺ at the neutral's structure is a mixture of spins (⟨S²⟩ is 2.17, against 2.00 for a pure triplet), and no energy is corrected for that.", "ωB97M-V": 8.27, "PBE0-D3(BJ)": 8.26, "r²SCAN-D4": 8.24, "B2GP-PLYP-D3(BJ)": 8.31, "CCSD(T)": 8.24}, {"member": "VMe2 (X = Me)", "note": "In the reference determinant of CCSD(T), VMe2⁺ at the neutral's structure is a mixture of spins (⟨S²⟩ is 2.30, against 2.00 for a pure triplet), which makes CCSD(T) and B2GP-PLYP-D3(BJ) less sure.", "ωB97M-V": 7.47, "PBE0-D3(BJ)": 7.46, "r²SCAN-D4": 7.41, "B2GP-PLYP-D3(BJ)": 7.56, "CCSD(T)": 7.54}, {"member": "VCl2 (X = Cl)", "ωB97M-V": 9.42, "PBE0-D3(BJ)": 9.31, "r²SCAN-D4": 9.18, "B2GP-PLYP-D3(BJ)": 9.4, "CCSD(T)": 9.46}, {"member": "VBr2 (X = Br)", "ωB97M-V": 9.36, "PBE0-D3(BJ)": 9.14, "r²SCAN-D4": 9.0, "B2GP-PLYP-D3(BJ)": 9.21, "CCSD(T)": 9.28}, {"member": "VI2 (X = I)", "note": "CCSD(T) is unsure, since its triples move it by 0.62 eV for this value. In ωB97M-V, VI2⁺ at the neutral's structure is a mixture of spins (⟨S²⟩ is 2.20, against 2.00 for a pure triplet), and no energy is corrected for that.", "ωB97M-V": 9.14, "PBE0-D3(BJ)": 8.8, "r²SCAN-D4": 8.65, "B2GP-PLYP-D3(BJ)": 8.77, "CCSD(T)": 8.85}, {"member": "V(NH2)2 (X = NH2, amido)", "note": "In the reference determinant of B2GP-PLYP-D3(BJ), V(NH2)2⁺ at the neutral's structure is a mixture of spins (⟨S²⟩ is 2.21, against 2.00 for a pure triplet), which makes B2GP-PLYP-D3(BJ) less sure.", "ωB97M-V": 7.23, "PBE0-D3(BJ)": 7.2, "r²SCAN-D4": 7.19, "B2GP-PLYP-D3(BJ)": 7.2, "CCSD(T)": 7.27}, {"member": "V(NMe2)2 (X = NMe2, dimethylamido)", "note": "In the reference determinant of CCSD(T), V(NMe2)2⁺ at the neutral's structure is a mixture of spins (⟨S²⟩ is 2.20, against 2.00 for a pure triplet), which makes CCSD(T) and B2GP-PLYP-D3(BJ) less sure.", "ωB97M-V": 6.47, "PBE0-D3(BJ)": 6.41, "r²SCAN-D4": 6.32, "B2GP-PLYP-D3(BJ)": 6.39, "CCSD(T)": 6.47}, {"member": "V(NEtMe)2 (X = NEtMe, ethylmethylamido)", "note": "V(NEtMe)2 has 2 further V–C contacts at a bonding distance (2.55 Å). In the reference determinant of B2GP-PLYP-D3(BJ), V(NEtMe)2⁺ at the neutral's structure is a mixture of spins (⟨S²⟩ is 2.41, against 2.00 for a pure triplet), which makes B2GP-PLYP-D3(BJ) less sure.", "ωB97M-V": 6.47, "PBE0-D3(BJ)": 6.34, "r²SCAN-D4": 6.2, "B2GP-PLYP-D3(BJ)": 6.36}, {"member": "V(OH)2 (X = OH, hydroxo)", "ωB97M-V": 7.76, "PBE0-D3(BJ)": 7.81, "r²SCAN-D4": 7.84, "B2GP-PLYP-D3(BJ)": 7.77, "CCSD(T)": 7.84}, {"member": "V(OMe)2 (X = OMe, methoxo)", "ωB97M-V": 7.27, "PBE0-D3(BJ)": 7.25, "r²SCAN-D4": 7.26, "B2GP-PLYP-D3(BJ)": 7.17, "CCSD(T)": 7.3}, {"member": "V(OiPr)2 (X = OiPr, isopropoxo)", "ωB97M-V": 7.1, "PBE0-D3(BJ)": 7.05, "r²SCAN-D4": 7.07, "B2GP-PLYP-D3(BJ)": 6.98}, {"member": "V(SH)2 (X = SH, sulfanyl)", "note": "In ωB97M-V, V(SH)2⁺ at the neutral's structure is a mixture of spins (⟨S²⟩ is 2.26, against 2.00 for a pure triplet), and no energy is corrected for that.", "ωB97M-V": 8.71, "PBE0-D3(BJ)": 8.54, "r²SCAN-D4": 8.39, "B2GP-PLYP-D3(BJ)": 8.75, "CCSD(T)": 8.76}], "agreement": {"margin": 0.05, "all methods": {"on_each_member's_sign": {"agree": 13, "disagree": 0}, "on_each_pair's_order": {"agree": 75, "disagree": 0, "too_close_to_tell": 3}}, "PBE0-D3(BJ) against ωB97M-V": {"on_each_member's_sign": {"agree": 13, "disagree": 0}, "on_each_pair's_order": {"agree": 76, "disagree": 0, "too_close_to_tell": 2}, "mean_difference": -0.0854, "mean_absolute_difference_as_percent_of_the_mean_size": 1.2, "mean_absolute_difference_in_changes_between_members_as_percent_of_their_mean_size": 9.4}, "r²SCAN-D4 against ωB97M-V": {"on_each_member's_sign": {"agree": 13, "disagree": 0}, "on_each_pair's_order": {"agree": 76, "disagree": 0, "too_close_to_tell": 2}, "mean_difference": -0.148, "mean_absolute_difference_as_percent_of_the_mean_size": 2.1, "mean_absolute_difference_in_changes_between_members_as_percent_of_their_mean_size": 15.6}, "B2GP-PLYP-D3(BJ) against ωB97M-V": {"on_each_member's_sign": {"agree": 13, "disagree": 0}, "on_each_pair's_order": {"agree": 75, "disagree": 0, "too_close_to_tell": 3}, "mean_difference": -0.0738, "mean_absolute_difference_as_percent_of_the_mean_size": 1.3, "mean_absolute_difference_in_changes_between_members_as_percent_of_their_mean_size": 10.5}, "CCSD(T) against ωB97M-V": {"on_each_member's_sign": {"agree": 10, "disagree": 0}, "on_each_pair's_order": {"agree": 44, "disagree": 0, "too_close_to_tell": 1}, "mean_difference": -0.009, "mean_absolute_difference_as_percent_of_the_mean_size": 0.9, "mean_absolute_difference_in_changes_between_members_as_percent_of_their_mean_size": 8.9}}}, {"quantity": "the adiabatic ionisation energy, in eV", "methods_and_checks": ["Single points in PySCF, in a triple-zeta basis with diffuse functions (quadruple zeta for CCSD(T)), on ωB97X-D3(BJ) structures, with a shared spin–orbit shift and, unless the value is vertical, zero-point energy. A member may never have been made. Each ion has the lowest form that any start reached. Other isomers weren't searched for, and may lie lower. The check that follows covers only the members that are marked as within it. On 23 measured adiabatic ionisation energies of transition metals' compounds (small oxides, carbonyls, Cp compounds and three monofluorides), ωB97M-V is off by a mean of 0.22 eV (2.9%), which passes the limit of 5% that was set beforehand, as do its trends."], "members": [{"member": "VCp2 (X = Cp)", "note": "It's within the check.", "ωB97M-V": 6.7, "PBE0-D3(BJ)": 6.63, "r²SCAN-D4": 6.58, "B2GP-PLYP-D3(BJ)": 6.54}, {"member": "VH2 (X = H)", "note": "VH2⁺ has 1 new H–H contact at a bonding distance (0.77 Å). So this value isn't comparable with an intact ion's. In B2GP-PLYP-D3(BJ), VH2⁺ slid away from the electronic state that it started in.", "ωB97M-V": 6.82, "PBE0-D3(BJ)": 6.75, "r²SCAN-D4": 6.94, "B2GP-PLYP-D3(BJ)": 6.62, "CCSD(T)": 6.88}, {"member": "VMe2 (X = Me)", "note": "VMe2⁺ has 2 new V–H contacts at a bonding distance (2.04 Å) and 1 new C–C contact at a bonding distance (1.53 Å). So this value isn't comparable with an intact ion's.", "ωB97M-V": 6.46, "PBE0-D3(BJ)": 6.43, "r²SCAN-D4": 6.69, "B2GP-PLYP-D3(BJ)": 6.42, "CCSD(T)": 6.64}, {"member": "VCl2 (X = Cl)", "ωB97M-V": 9.15, "PBE0-D3(BJ)": 9.04, "r²SCAN-D4": 8.86, "B2GP-PLYP-D3(BJ)": 9.05, "CCSD(T)": 9.09}, {"member": "VBr2 (X = Br)", "ωB97M-V": 9.02, "PBE0-D3(BJ)": 8.84, "r²SCAN-D4": 8.57, "B2GP-PLYP-D3(BJ)": 8.83, "CCSD(T)": 8.86}, {"member": "VI2 (X = I)", "note": "In the reference determinant of CCSD(T), VI2⁺ is a mixture of spins (⟨S²⟩ is 2.25, against 2.00 for a pure triplet), which makes CCSD(T) and B2GP-PLYP-D3(BJ) less sure.", "ωB97M-V": 8.77, "PBE0-D3(BJ)": 8.52, "r²SCAN-D4": 8.25, "B2GP-PLYP-D3(BJ)": 8.73, "CCSD(T)": 8.51}, {"member": "V(NH2)2 (X = NH2, amido)", "ωB97M-V": 6.96, "PBE0-D3(BJ)": 6.9, "r²SCAN-D4": 6.73, "B2GP-PLYP-D3(BJ)": 6.88, "CCSD(T)": 6.89}, {"member": "V(NMe2)2 (X = NMe2, dimethylamido)", "note": "In the reference determinant of B2GP-PLYP-D3(BJ), V(NMe2)2⁺ is a mixture of spins (⟨S²⟩ is 2.20, against 2.00 for a pure triplet), which makes B2GP-PLYP-D3(BJ) less sure.", "ωB97M-V": 6.09, "PBE0-D3(BJ)": 6.0, "r²SCAN-D4": 5.8, "B2GP-PLYP-D3(BJ)": 5.88, "CCSD(T)": 5.92}, {"member": "V(NEtMe)2 (X = NEtMe, ethylmethylamido)", "note": "V(NEtMe)2 has 2 further V–C contacts at a bonding distance (2.55 Å).", "ωB97M-V": 5.78, "PBE0-D3(BJ)": 5.63, "r²SCAN-D4": 5.46, "B2GP-PLYP-D3(BJ)": 5.53}, {"member": "V(OH)2 (X = OH, hydroxo)", "ωB97M-V": 7.57, "PBE0-D3(BJ)": 7.6, "r²SCAN-D4": 7.68, "B2GP-PLYP-D3(BJ)": 7.59, "CCSD(T)": 7.66}, {"member": "V(OMe)2 (X = OMe, methoxo)", "ωB97M-V": 7.09, "PBE0-D3(BJ)": 7.11, "r²SCAN-D4": 7.17, "B2GP-PLYP-D3(BJ)": 7.01, "CCSD(T)": 7.13}, {"member": "V(OiPr)2 (X = OiPr, isopropoxo)", "ωB97M-V": 6.88, "PBE0-D3(BJ)": 6.87, "r²SCAN-D4": 6.92, "B2GP-PLYP-D3(BJ)": 6.78}, {"member": "V(SH)2 (X = SH, sulfanyl)", "note": "In the reference determinant of B2GP-PLYP-D3(BJ), V(SH)2⁺ is a mixture of spins (⟨S²⟩ is 2.29, against 2.00 for a pure triplet), which makes B2GP-PLYP-D3(BJ) less sure.", "ωB97M-V": 8.11, "PBE0-D3(BJ)": 7.95, "r²SCAN-D4": 7.76, "B2GP-PLYP-D3(BJ)": 8.05, "CCSD(T)": 8.0}], "agreement": {"margin": 0.05, "all methods": {"on_each_member's_sign": {"agree": 13, "disagree": 0}, "on_each_pair's_order": {"agree": 73, "disagree": 3, "too_close_to_tell": 2}}, "PBE0-D3(BJ) against ωB97M-V": {"on_each_member's_sign": {"agree": 13, "disagree": 0}, "on_each_pair's_order": {"agree": 77, "disagree": 0, "too_close_to_tell": 1}, "mean_difference": -0.0869, "mean_absolute_difference_as_percent_of_the_mean_size": 1.3, "mean_absolute_difference_in_changes_between_members_as_percent_of_their_mean_size": 7.5}, "r²SCAN-D4 against ωB97M-V": {"on_each_member's_sign": {"agree": 13, "disagree": 0}, "on_each_pair's_order": {"agree": 73, "disagree": 3, "too_close_to_tell": 2}, "mean_difference": -0.153, "mean_absolute_difference_as_percent_of_the_mean_size": 3.3, "mean_absolute_difference_in_changes_between_members_as_percent_of_their_mean_size": 22.4}, "B2GP-PLYP-D3(BJ) against ωB97M-V": {"on_each_member's_sign": {"agree": 13, "disagree": 0}, "on_each_pair's_order": {"agree": 78, "disagree": 0}, "mean_difference": -0.115, "mean_absolute_difference_as_percent_of_the_mean_size": 1.6, "mean_absolute_difference_in_changes_between_members_as_percent_of_their_mean_size": 7.4}, "CCSD(T) against ωB97M-V": {"on_each_member's_sign": {"agree": 10, "disagree": 0}, "on_each_pair's_order": {"agree": 44, "disagree": 0, "too_close_to_tell": 1}, "mean_difference": -0.046, "mean_absolute_difference_as_percent_of_the_mean_size": 1.6, "mean_absolute_difference_in_changes_between_members_as_percent_of_their_mean_size": 12.4}}}, {"quantity": "the adiabatic electron affinity, in eV", "methods_and_checks": ["Single points in PySCF, in a triple-zeta basis with diffuse functions (quadruple zeta for CCSD(T)), on ωB97X-D3(BJ) structures, with a shared spin–orbit shift and, unless the value is vertical, zero-point energy. A member may never have been made. Each ion has the lowest form that any start reached. Other isomers weren't searched for, and may lie lower. The check that follows covers only the members that are marked as within it. On 36 measured adiabatic electron affinities of transition metals' compounds (mostly oxides and carbonyls, with only two halides), ωB97M-V is off by a mean of 0.20 eV (9.8%), which passes the limit of 12% that was set beforehand, as do its trends."], "members": [{"member": "VCp2 (X = Cp)", "note": "The lowest form found of VCp2⁻ doesn't hold its electron in ωB97M-V."}, {"member": "VH2 (X = H)", "note": "In r²SCAN-D4 the vertical affinity is above the adiabatic one, by up to 0.12 eV in electronic energy, which a method's own lowest structures and states couldn't give. These are single points on ωB97X-D3(BJ)'s, so at least one of the two values is poor there.", "ωB97M-V": 0.7, "PBE0-D3(BJ)": 0.78, "r²SCAN-D4": 0.76, "B2GP-PLYP-D3(BJ)": 0.66, "CCSD(T)": 0.71}, {"member": "VMe2 (X = Me)", "ωB97M-V": 0.57, "PBE0-D3(BJ)": 0.65, "r²SCAN-D4": 0.69, "B2GP-PLYP-D3(BJ)": 0.5, "CCSD(T)": 0.63}, {"member": "VCl2 (X = Cl)", "ωB97M-V": 1.56, "PBE0-D3(BJ)": 1.62, "r²SCAN-D4": 1.57, "B2GP-PLYP-D3(BJ)": 1.54, "CCSD(T)": 1.42}, {"member": "VBr2 (X = Br)", "ωB97M-V": 1.78, "PBE0-D3(BJ)": 1.82, "r²SCAN-D4": 1.75, "B2GP-PLYP-D3(BJ)": 1.75, "CCSD(T)": 1.65}, {"member": "VI2 (X = I)", "note": "In B2GP-PLYP-D3(BJ), VI2⁻ slid away from the electronic state that it started in.", "ωB97M-V": 2.1, "PBE0-D3(BJ)": 2.1, "r²SCAN-D4": 2.01, "B2GP-PLYP-D3(BJ)": 1.99, "CCSD(T)": 1.96}, {"member": "V(NH2)2 (X = NH2, amido)", "note": "The methods disagree on the spin of V(NH2)2⁻: the triplet is lower in ωB97M-V, by up to 0.06 eV. The relaxed V(NH2)2⁻ is taken as the quintet in every method. In ωB97M-V the relaxed V(NH2)2⁻ is 0.05 eV higher than at the neutral's structure, so it isn't that method's lowest form.", "ωB97M-V": 0.23, "PBE0-D3(BJ)": 0.34, "r²SCAN-D4": 0.29, "B2GP-PLYP-D3(BJ)": 0.24, "CCSD(T)": 0.3}, {"member": "V(NMe2)2 (X = NMe2, dimethylamido)", "note": "The triplet of V(NMe2)2⁻ lies too close to its quintet to be sure of its spin.", "ωB97M-V": 0.32, "PBE0-D3(BJ)": 0.38, "r²SCAN-D4": 0.3, "B2GP-PLYP-D3(BJ)": 0.28, "CCSD(T)": 0.3}, {"member": "V(NEtMe)2 (X = NEtMe, ethylmethylamido)", "note": "V(NEtMe)2 has 2 further V–C contacts at a bonding distance (2.55 Å).", "ωB97M-V": 0.22, "PBE0-D3(BJ)": 0.38, "r²SCAN-D4": 0.42, "B2GP-PLYP-D3(BJ)": 0.23}, {"member": "V(OH)2 (X = OH, hydroxo)", "note": "The methods disagree on the spin of V(OH)2⁻: the quintet is lower in r²SCAN-D4, by up to 0.06 eV. The relaxed V(OH)2⁻ is taken as the triplet in every method. In ωB97M-V, V(OH)2⁻ is a mixture of spins (⟨S²⟩ is 2.24, against 2.00 for a pure triplet), and no energy is corrected for that.", "ωB97M-V": 0.29, "PBE0-D3(BJ)": 0.11, "r²SCAN-D4": 0.09, "B2GP-PLYP-D3(BJ)": 0.07, "CCSD(T)": 0.22}, {"member": "V(OMe)2 (X = OMe, methoxo)", "note": "In the reference determinant of CCSD(T), V(OMe)2⁻ is a mixture of spins (⟨S²⟩ is 2.50, against 2.00 for a pure triplet), which makes CCSD(T) and B2GP-PLYP-D3(BJ) less sure.", "ωB97M-V": 0.37, "PBE0-D3(BJ)": 0.16, "r²SCAN-D4": 0.13, "B2GP-PLYP-D3(BJ)": 0.09, "CCSD(T)": 0.28}, {"member": "V(OiPr)2 (X = OiPr, isopropoxo)", "note": "In the reference determinant of B2GP-PLYP-D3(BJ), V(OiPr)2⁻ is a mixture of spins (⟨S²⟩ is 2.71, against 2.00 for a pure triplet), which makes B2GP-PLYP-D3(BJ) less sure.", "ωB97M-V": 0.44, "PBE0-D3(BJ)": 0.18, "r²SCAN-D4": 0.15, "B2GP-PLYP-D3(BJ)": 0.1}, {"member": "V(SH)2 (X = SH, sulfanyl)", "ωB97M-V": 1.59, "PBE0-D3(BJ)": 1.71, "r²SCAN-D4": 1.67, "B2GP-PLYP-D3(BJ)": 1.62, "CCSD(T)": 1.58}], "agreement": {"margin": 0.05, "all methods": {"on_each_member's_sign": {"agree": 12, "disagree": 0}, "on_each_pair's_order": {"agree": 50, "disagree": 8, "too_close_to_tell": 8}}, "PBE0-D3(BJ) against ωB97M-V": {"on_each_member's_sign": {"agree": 12, "disagree": 0}, "on_each_pair's_order": {"agree": 51, "disagree": 7, "too_close_to_tell": 8}, "mean_difference": 0.005, "mean_absolute_difference_as_percent_of_the_mean_size": 13.4, "mean_absolute_difference_in_changes_between_members_as_percent_of_their_mean_size": 19.9}, "r²SCAN-D4 against ωB97M-V": {"on_each_member's_sign": {"agree": 12, "disagree": 0}, "on_each_pair's_order": {"agree": 51, "disagree": 8, "too_close_to_tell": 7}, "mean_difference": -0.0283, "mean_absolute_difference_as_percent_of_the_mean_size": 13.8, "mean_absolute_difference_in_changes_between_members_as_percent_of_their_mean_size": 22.8}, "B2GP-PLYP-D3(BJ) against ωB97M-V": {"on_each_member's_sign": {"agree": 12, "disagree": 0}, "on_each_pair's_order": {"agree": 50, "disagree": 7, "too_close_to_tell": 9}, "mean_difference": -0.0917, "mean_absolute_difference_as_percent_of_the_mean_size": 11.8, "mean_absolute_difference_in_changes_between_members_as_percent_of_their_mean_size": 17.4}, "CCSD(T) against ωB97M-V": {"on_each_member's_sign": {"agree": 10, "disagree": 0}, "on_each_pair's_order": {"agree": 39, "disagree": 1, "too_close_to_tell": 5}, "mean_difference": -0.046, "mean_absolute_difference_as_percent_of_the_mean_size": 7.8, "mean_absolute_difference_in_changes_between_members_as_percent_of_their_mean_size": 11.5}}}, {"quantity": "the peak of the total cross section for ionisation by electrons, in Å²", "methods_and_checks": ["The binary-encounter-Bethe (BEB) model, on PySCF's Hartree–Fock orbitals with its threshold moved to DFT's ionisation energy, or on G₀W₀'s levels from ωB97X-D3(BJ). Both have core potentials beyond Ne. On 1 measured peak cross section of a transition metal's compound, BEB on Hartree–Fock's levels is off by 0.30 Å² (2.0%), but that is too few to judge."], "members": [{"member": "VCp2 (X = Cp)", "BEB on Hartree–Fock's levels": 25.7, "BEB on G₀W₀'s levels": 29.1}, {"member": "VH2 (X = H)", "BEB on Hartree–Fock's levels": 5.42, "BEB on G₀W₀'s levels": 5.83}, {"member": "VMe2 (X = Me)", "BEB on Hartree–Fock's levels": 10.7, "BEB on G₀W₀'s levels": 11.8}, {"member": "VCl2 (X = Cl)", "BEB on Hartree–Fock's levels": 9.54, "BEB on G₀W₀'s levels": 10.6}, {"member": "VBr2 (X = Br)", "BEB on Hartree–Fock's levels": 11.3, "BEB on G₀W₀'s levels": 12.2}, {"member": "VI2 (X = I)", "BEB on Hartree–Fock's levels": 14.0, "BEB on G₀W₀'s levels": 14.6}, {"member": "V(NH2)2 (X = NH2, amido)", "BEB on Hartree–Fock's levels": 9.33, "BEB on G₀W₀'s levels": 10.8}, {"member": "V(NMe2)2 (X = NMe2, dimethylamido)", "BEB on Hartree–Fock's levels": 19.7, "BEB on G₀W₀'s levels": 22.8}, {"member": "V(NEtMe)2 (X = NEtMe, ethylmethylamido)", "note": "V(NEtMe)2 has 2 further V–C contacts at a bonding distance (2.55 Å).", "BEB on Hartree–Fock's levels": 24.8, "BEB on G₀W₀'s levels": 28.9}, {"member": "V(OH)2 (X = OH, hydroxo)", "BEB on Hartree–Fock's levels": 7.21, "BEB on G₀W₀'s levels": 8.63}, {"member": "V(OMe)2 (X = OMe, methoxo)", "BEB on Hartree–Fock's levels": 12.3, "BEB on G₀W₀'s levels": 14.4}, {"member": "V(OiPr)2 (X = OiPr, isopropoxo)", "BEB on Hartree–Fock's levels": 22.2, "BEB on G₀W₀'s levels": 25.8}, {"member": "V(SH)2 (X = SH, sulfanyl)", "BEB on Hartree–Fock's levels": 11.9, "BEB on G₀W₀'s levels": 12.9}], "agreement": {"BEB on G₀W₀'s levels against BEB on Hartree–Fock's levels": {"on_each_member's_sign": {"agree": 13, "disagree": 0}, "on_each_pair's_order": {"agree": 77, "disagree": 1}, "mean_difference": 1.87, "mean_absolute_difference_as_percent_of_the_mean_size": 13.2, "mean_absolute_difference_in_changes_between_members_as_percent_of_their_mean_size": 18.7}}}, {"quantity": "the mean static electronic polarisability, in Å³", "methods_and_checks": ["ωB97M-V without its VV10 term, in PySCF, with all electrons in x2c-TZVPPall and diffuse functions. The polarisability is the electronic part alone, from the dipole in small static fields. The check that follows covers only the members that are marked as within it. On 16 measured polarisabilities (of hydrides, halides, three metallocenes and OsO4), ωB97M-V is off by a mean of 0.31 Å³ (3.6%), which passes the limit of 6% that was set beforehand, as do its trends."], "members": [{"member": "VCp2 (X = Cp)", "ωB97M-V": 19.0}, {"member": "VH2 (X = H)", "ωB97M-V": 6.68}, {"member": "VMe2 (X = Me)", "ωB97M-V": 10.8}, {"member": "VCl2 (X = Cl)", "ωB97M-V": 8.92}, {"member": "VBr2 (X = Br)", "ωB97M-V": 11.4}, {"member": "VI2 (X = I)", "ωB97M-V": 15.8}, {"member": "V(NH2)2 (X = NH2, amido)", "ωB97M-V": 9.49}, {"member": "V(NMe2)2 (X = NMe2, dimethylamido)", "ωB97M-V": 17.1}, {"member": "V(NEtMe)2 (X = NEtMe, ethylmethylamido)", "note": "V(NEtMe)2 has 2 further V–C contacts at a bonding distance (2.55 Å).", "ωB97M-V": 19.7}, {"member": "V(OH)2 (X = OH, hydroxo)", "ωB97M-V": 6.67}, {"member": "V(OMe)2 (X = OMe, methoxo)", "ωB97M-V": 11.2}, {"member": "V(OiPr)2 (X = OiPr, isopropoxo)", "ωB97M-V": 18.7}, {"member": "V(SH)2 (X = SH, sulfanyl)", "ωB97M-V": 12.1}]}]}